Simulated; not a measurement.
{"material": "amorphous SiO₂/largely crystalline HfO₂ with an oxide layer of 50% Mo and 50% Yb", "family": "dipole layers between amorphous silica and largely crystalline hafnia", "design": {"dopant": "Yb", "codopant": "Mo", "share": 50}, "added_cations_1e14_per_cm2": {"Mo": 3.63, "Yb": 3.63}, "method": "Learned potentials made this structure. NEP89 quenched the two films, and PET-MAD relaxed them, and then, with every mass set to 25 u, melted the middle of the stack at 5000 K, held it at 3200 K for 4.5 ps, cooled it to 1400 K in 9 ps and then to 100 K, and relaxed it. r²SCAN in VASP at 420 eV (PAW, Γ point, dipole correction) then relaxed it for up to 12 steps, towards 0.12 eV/Å. Atoms tagged 0 stayed where the potentials put them, and those tagged 2 moved as one body. A threshold shift is the vacuum step of a blank, which is the same stack with a layer of HfO₂, less this stack's. The learned potential is poor for open 4f shells, so it melted Lu in place of Yb, and only the DFT relaxation tells the two apart. There Yb is trivalent, with its 4f electrons held in the core, so their levels are left out of the gap. Our DFT code has no PAW file of Eu, Gd or Yb with 4f in the core, so VASP calculated these cells. The undoped ones are our DFT code's.", "check_against_measurements": "This method missed its check: for six elements, differences between mean shifts were 0.32 V off, where 0.25 was allowed and predicting no change gives 0.44. That supports a large change's direction, and not its size. The other quantities are unchecked. No measured shift was compared for Mo. No measured shift was compared for Yb.", "limits": "There is no silicon channel, gate metal or fixed charge, and the layer was put at the interface by hand. The potentials have no explicit long-range electrostatics. PET-MAD's energies favour large dipoles more than r²SCAN's do, so it probably exaggerates differences between layers. The slab's free faces can set its gap. The melt's height is fixed by an assumed volume for each oxide, which the added thickness mostly repeats.", "note": "This is one small glass. Its step scatters from glass to glass by 0.6 to 1.2 V, depending on the layer, so only the mean of many is a prediction. A state's shares are of its weight inside VASP's PAW spheres, and another division would give other shares.", "zero_of_the_shifts": "The blank only adds HfO₂ to HfO₂, which should shift nothing, yet its vacuum step lies 0.26 ± 0.05 V from that of the stack with no layer, for an unknown cause. So the zero of these shifts is unsure by about that much, and those from the blank were mostly more negative than the measured ones. This layer's mean shift is negative from the blank and positive from the stack with no layer, so the calculation doesn't show which way it moves a threshold.", "threshold_shift_of_all_cells_V": {"mean": -0.118, "standard_error": 0.078, "cells": 128, "mean_from_the_stack_with_no_layer": 0.147}, "r2SCAN": {"vacuum_step_hafnia_less_silica_eV": -1.55, "slab_gap_eV": 2.388, "highest_filled_state_shares": {"O": 0.8, "Si": 0.0, "Hf": 0.0, "Yb": 0.19, "Mo": 0.0}, "lowest_empty_state_shares": {"O": 0.27, "Si": 0.01, "Hf": 0.02, "Yb": 0.0, "Mo": 0.69}, "threshold_shift_V": -0.274, "largest_force_left_eV_per_angstrom": 0.377, "dopants": {"Mo": {"effective_coordination_number": 4.11, "oxygen_bond_angstrom": 1.803, "share_of_its_oxygens_on_Si": 0.22, "share_of_its_oxygens_on_Hf": 0.39}, "Yb": {"effective_coordination_number": 5.23, "oxygen_bond_angstrom": 2.189, "share_of_its_oxygens_on_Si": 0.27, "share_of_its_oxygens_on_Hf": 0.41}}, "Si_O_Si_bridges": 44, "oxygens_on_one_Si": 8, "O_O_bonds": 0}, "structure_from_the_learned_potentials": {"cell_angstrom": [10.5, 10.5, 30.0], "elements": "O Si O O O O O O Si Si O O O Si O O O Si O O Si O O O Si Si O Si Si Si Si O O O O O O Si Si O Si O Si O O O O O Si Si O O O Si O O O Si O O Si O Si O O Si Si O O O O O Hf O O O Hf O O O O O O O O O Hf O Hf O O O O O O O Hf O O O O O Hf O Hf O O O Hf O Hf Hf Hf O O O Hf O Hf Hf O O O Hf Hf O Hf O Hf O O Hf O O O Hf O Hf Hf Hf O Hf O O O O O Yb O O Yb Mo Yb O O O O Mo O O O O Yb O O Mo Mo O O O", "tags": "11000011000111110101000110110001100010001001010111000100100101010110100021211122221122221212212211122111121222221212111121122122212211111212211111111111111111111111111111", "positions_angstrom": [[9.437, 3.632, 12.141], [0.761, 1.174, 9.346], [7.84, 9.416, 5.738], [8.157, 5.403, 7.527], [1.144, 0.239, 5.984], [3.814, 4.537, 5.725], [6.286, 8.673, 10.38], [6.715, 0.781, 9.775], [5.002, 1.686, 6.26], [2.759, 5.348, 6.688], [5.724, 2.92, 5.514], [5.513, 2.003, 13.08], [4.252, 10.203, 9.924], [3.077, 0.056, 11.002], [7.227, 4.921, 11.717], [5.636, 6.873, 12.277], [7.448, 3.324, 9.036], [8.824, 4.953, 11.464], [1.737, 1.59, 8.107], [0.039, 1.133, 15.419], [8.158, 5.497, 5.899], [0.932, 2.723, 5.786], [3.029, 6.828, 6.106], [9.206, 5.011, 9.889], [9.405, 7.895, 11.69], [9.995, 9.21, 8.79], [9.768, 8.479, 10.227], [0.376, 2.893, 11.865], [6.322, 9.556, 6.304], [4.019, 7.942, 6.722], [8.679, 4.283, 8.577], [5.322, 5.647, 10.037], [9.578, 6.31, 11.976], [1.177, 5.092, 6.586], [6.14, 9.698, 7.922], [0.122, 8.522, 5.742], [0.458, 1.579, 12.863], [4.744, 5.787, 8.584], [5.435, 4.437, 5.969], [9.903, 0.354, 8.84], [5.678, 5.41, 11.597], [5.652, 0.36, 5.643], [0.051, 3.935, 6.364], [4.603, 4.303, 12.195], [9.838, 3.474, 7.759], [5.26, 2.797, 10.317], [8.956, 8.503, 7.778], [1.654, 0.17, 10.259], [1.229, 1.355, 14.286], [6.251, 2.226, 9.179], [4.578, 7.365, 8.158], [5.369, 8.294, 5.89], [9.338, 4.465, 5.41], [6.335, 8.342, 11.992], [8.583, 6.984, 5.499], [2.973, 9.179, 6.631], [0.342, 2.396, 10.309], [1.333, 9.26, 6.588], [5.412, 1.902, 7.805], [3.469, 1.511, 11.723], [9.041, 8.372, 6.156], [5.654, 9.426, 12.898], [1.845, 1.586, 6.487], [7.958, 8.262, 12.223], [5.596, 4.886, 7.531], [4.753, 2.642, 11.856], [5.825, 9.933, 9.497], [3.397, 1.702, 6.077], [0.104, 8.585, 12.636], [3.217, 5.222, 8.27], [0.969, 8.95, 8.145], [6.674, 5.241, 5.27], [6.566, 7.917, 24.304], [8.612, 9.752, 14.437], [0.022, 6.178, 24.677], [1.457, 6.163, 20.44], [8.23, 9.689, 19.324], [9.448, 0.957, 19.177], [2.464, 9.674, 24.724], [5.269, 9.666, 24.673], [2.783, 4.419, 22.9], [0.063, 4.43, 22.714], [1.52, 3.952, 12.198], [6.742, 2.661, 20.766], [2.465, 6.169, 24.718], [8.039, 0.92, 22.913], [6.565, 0.918, 24.3], [7.711, 9.671, 24.73], [0.419, 4.436, 20.667], [0.07, 0.921, 22.717], [4.21, 9.74, 21.095], [0.015, 2.682, 24.668], [2.788, 0.919, 22.909], [9.439, 6.264, 21.103], [5.32, 7.911, 22.715], [8.041, 7.924, 22.919], [2.951, 9.745, 19.484], [7.09, 7.924, 19.042], [1.461, 6.183, 17.346], [5.312, 4.416, 22.708], [2.459, 2.674, 24.719], [4.312, 0.863, 19.011], [5.637, 0.94, 20.611], [6.975, 0.94, 18.853], [2.95, 2.575, 19.25], [0.071, 7.935, 22.724], [4.822, 0.114, 15.781], [8.035, 4.425, 22.907], [3.903, 6.168, 23.191], [7.706, 2.671, 24.719], [9.153, 6.174, 23.203], [1.315, 4.423, 24.297], [0.237, 7.71, 17.281], [5.318, 0.913, 22.712], [1.507, 9.653, 20.932], [5.268, 6.162, 24.669], [5.586, 7.927, 20.572], [9.447, 9.62, 20.994], [0.39, 7.921, 20.649], [8.154, 6.182, 19.445], [5.264, 2.669, 24.666], [7.024, 4.466, 19.061], [1.321, 3.872, 18.493], [1.321, 7.924, 24.307], [1.316, 0.923, 24.302], [4.237, 6.205, 20.984], [3.904, 9.67, 23.196], [7.711, 6.167, 24.728], [9.148, 2.674, 23.194], [9.185, 9.449, 17.199], [0.021, 9.682, 24.688], [3.899, 2.67, 23.189], [4.184, 2.603, 20.989], [6.728, 6.186, 20.87], [6.748, 9.719, 20.764], [8.257, 2.724, 19.361], [9.452, 2.684, 21.048], [6.561, 4.418, 24.295], [0.361, 0.941, 20.597], [9.157, 9.674, 23.208], [2.789, 7.922, 22.912], [5.537, 4.466, 20.571], [1.51, 2.728, 20.786], [9.423, 6.046, 17.212], [2.829, 9.455, 12.213], [1.761, 0.878, 19.045], [2.29, 2.491, 14.561], [2.188, 4.518, 14.039], [9.337, 3.167, 17.295], [2.361, 7.149, 13.698], [5.544, 1.352, 17.103], [1.562, 8.668, 13.681], [4.462, 0.319, 13.807], [4.21, 8.164, 19.098], [0.749, 8.446, 15.321], [1.575, 8.368, 18.711], [7.633, 1.13, 16.168], [0.013, 4.475, 17.238], [6.133, 3.531, 16.634], [9.512, 4.537, 19.283], [4.029, 4.59, 15.1], [4.096, 4.347, 19.098], [3.061, 6.355, 18.903], [0.586, 4.411, 15.579], [3.668, 2.743, 17.238], [4.58, 4.321, 16.743], [9.003, 0.145, 15.797], [9.611, 7.845, 19.077], [2.099, 10.435, 14.334], [4.604, 6.002, 17.303]]}, "structure_after_r2SCAN": {"cell_angstrom": [10.5, 10.5, 30.0], "elements": "O Si O O O O O O Si Si O O O Si O O O Si O O Si O O O Si Si O Si Si Si Si O O O O O O Si Si O Si O Si O O O O O Si Si O O O Si O O O Si O O Si O Si O O Si Si O O O O O Hf O O O Hf O O O O O O O O O Hf O Hf O O O O O O O Hf O O O O O Hf O Hf O O O Hf O Hf Hf Hf O O O Hf O Hf Hf O O O Hf Hf O Hf O Hf O O Hf O O O Hf O Hf Hf Hf O Hf O O O O O Yb O O Yb Mo Yb O O O O Mo O O O O Yb O O Mo Mo O O O", "tags": "11000011000111110101000110110001100010001001010111000100100101010110100021211122221122221212212211122111121222221212111121122122212211111212211111111111111111111111111111", "positions_angstrom": [[9.603, 3.764, 12.167], [0.732, 1.244, 9.339], [7.84, 9.416, 5.738], [8.157, 5.403, 7.527], [1.144, 0.239, 5.984], [3.814, 4.537, 5.725], [6.32, 8.794, 10.457], [6.713, 0.846, 9.789], [5.002, 1.686, 6.26], [2.759, 5.348, 6.688], [5.724, 2.92, 5.514], [5.829, 2.203, 12.853], [4.274, 10.282, 9.777], [3.164, 0.195, 10.875], [7.287, 4.936, 11.709], [5.781, 6.973, 12.284], [7.448, 3.324, 9.036], [8.89, 5.028, 11.468], [1.737, 1.59, 8.107], [0.863, 1.785, 15.303], [8.158, 5.497, 5.899], [0.932, 2.723, 5.786], [3.029, 6.828, 6.106], [9.222, 5.025, 9.88], [9.464, 8.038, 11.75], [9.995, 9.21, 8.79], [9.767, 8.542, 10.244], [0.572, 3.144, 11.767], [6.322, 9.556, 6.304], [4.019, 7.942, 6.722], [8.679, 4.283, 8.577], [5.361, 5.734, 10.034], [9.525, 6.439, 11.966], [1.177, 5.092, 6.586], [6.14, 9.698, 7.922], [0.122, 8.522, 5.742], [0.91, 1.862, 12.74], [4.744, 5.787, 8.584], [5.435, 4.437, 5.969], [9.903, 0.354, 8.84], [5.792, 5.528, 11.572], [5.652, 0.36, 5.643], [0.051, 3.935, 6.364], [4.648, 4.423, 12.148], [9.838, 3.474, 7.759], [5.229, 2.954, 10.188], [8.956, 8.503, 7.778], [1.683, 0.314, 10.267], [1.908, 1.709, 14.015], [6.248, 2.264, 9.146], [4.578, 7.365, 8.158], [5.369, 8.294, 5.89], [9.338, 4.465, 5.41], [6.419, 8.49, 12.071], [8.583, 6.984, 5.499], [2.973, 9.179, 6.631], [0.378, 2.528, 10.254], [1.333, 9.26, 6.588], [5.412, 1.902, 7.805], [3.648, 1.569, 11.656], [9.041, 8.372, 6.156], [5.656, 9.52, 12.994], [1.845, 1.586, 6.487], [8.045, 8.508, 12.328], [5.596, 4.886, 7.531], [4.858, 2.746, 11.743], [5.861, 9.984, 9.483], [3.397, 1.702, 6.077], [0.258, 8.648, 12.612], [3.217, 5.222, 8.27], [0.969, 8.95, 8.145], [6.674, 5.241, 5.27], [7.657, 9.02, 24.023], [9.345, 10.536, 14.206], [1.113, 7.282, 24.396], [2.479, 7.233, 20.168], [9.231, 10.771, 19.111], [10.449, 2.009, 18.956], [3.555, 10.778, 24.444], [6.36, 10.769, 24.393], [3.874, 5.523, 22.62], [1.154, 5.534, 22.433], [1.679, 4.265, 12.012], [7.775, 3.75, 20.507], [3.556, 7.272, 24.437], [9.13, 2.024, 22.632], [7.656, 2.021, 24.02], [8.802, 10.774, 24.449], [1.465, 5.5, 20.403], [1.16, 2.025, 22.436], [5.248, 10.831, 20.815], [1.106, 3.785, 24.387], [3.879, 2.023, 22.628], [10.482, 7.355, 20.856], [6.41, 9.015, 22.434], [9.132, 9.028, 22.638], [3.974, 10.814, 19.196], [8.103, 8.996, 18.84], [2.36, 7.108, 17.218], [6.403, 5.52, 22.427], [3.55, 3.777, 24.438], [5.322, 1.973, 18.792], [6.67, 2.038, 20.346], [7.972, 2.036, 18.594], [3.96, 3.648, 19.039], [1.162, 9.039, 22.444], [5.531, 0.907, 15.891], [9.126, 5.529, 22.626], [4.994, 7.272, 22.91], [8.797, 3.774, 24.438], [10.244, 7.278, 22.922], [2.406, 5.526, 24.016], [1.156, 8.615, 17.111], [6.409, 2.016, 22.432], [2.562, 10.713, 20.65], [6.359, 7.265, 24.388], [6.621, 9.012, 20.309], [10.506, 10.695, 20.741], [1.444, 8.992, 20.39], [9.17, 7.246, 19.222], [6.355, 3.773, 24.385], [8.03, 5.546, 18.798], [2.269, 4.842, 18.314], [2.412, 9.028, 24.026], [2.406, 2.027, 24.021], [5.283, 7.293, 20.702], [4.995, 10.773, 22.915], [8.802, 7.271, 24.447], [10.239, 3.778, 22.913], [9.903, 10.392, 17.016], [1.112, 10.786, 24.407], [4.99, 3.774, 22.908], [5.242, 3.717, 20.74], [7.751, 7.253, 20.62], [7.776, 10.821, 20.518], [9.282, 3.799, 19.117], [10.514, 3.764, 20.782], [7.652, 5.522, 24.015], [1.402, 2.012, 20.332], [10.248, 10.778, 22.927], [3.88, 9.026, 22.631], [6.564, 5.543, 20.283], [2.56, 3.795, 20.573], [10.364, 7.002, 16.983], [2.886, 9.441, 11.922], [2.786, 1.952, 18.814], [3.078, 2.796, 14.126], [2.891, 4.861, 13.615], [10.241, 4.155, 17.144], [2.595, 7.321, 13.547], [6.44, 2.383, 16.862], [1.88, 8.876, 13.407], [4.916, 0.699, 13.994], [5.239, 9.233, 18.84], [1.27, 9.052, 15.14], [2.592, 9.41, 18.428], [8.405, 2.088, 15.806], [0.978, 5.436, 17.042], [6.925, 4.579, 16.253], [10.511, 5.614, 19.075], [4.664, 5.373, 14.766], [5.106, 5.413, 18.809], [4.089, 7.434, 18.644], [1.608, 5.161, 15.434], [4.516, 3.73, 17.003], [5.335, 5.307, 16.388], [9.719, 0.974, 15.555], [10.604, 8.888, 18.866], [2.656, 10.733, 14.022], [5.313, 7.029, 16.829]]}, "run_times": ["melt and quench of 2 cells with the learned potential PET-MAD, 64 runs (170 atoms): 2,215 to 4,688 s each on 4 vCPUs (AMD EPYC, Intel Xeon).", "r²SCAN relaxation in VASP, 128 runs (170 atoms): 1,305 to 7,396 s each on 16 vCPUs (AMD EPYC, Intel Xeon).", "HSE06 single point in VASP, 4 runs (170 atoms): 1,923 to 3,424 s each on 16 vCPUs (AMD EPYC, Intel Xeon)."]}